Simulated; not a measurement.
{"material": "amorphous SiO₂/largely crystalline HfO₂ with an oxide layer of 50% Sr and 50% V", "family": "dipole layers between amorphous silica and largely crystalline hafnia", "design": {"dopant": "V", "codopant": "Sr", "share": 50}, "added_cations_1e14_per_cm2": {"Sr": 3.63, "V": 3.63}, "method": "Learned potentials made this structure. NEP89 quenched the two films, and PET-MAD relaxed them, and then, with every mass set to 25 u, melted the middle of the stack at 5000 K, held it at 3200 K for 4.5 ps, cooled it to 1400 K in 9 ps and then to 100 K, and relaxed it. r²SCAN at 500 eV (PAW, Γ point, dipole correction) then relaxed it for up to 12 steps, towards 0.12 eV/Å. Atoms tagged 0 stayed where the potentials put them, and those tagged 2 moved as one body. The undoped stacks' and crystalline oxides' values were calculated beforehand in the DFT code, with the same PAW files. A threshold shift is the vacuum step of a blank, which is the same stack with a layer of HfO₂, less this stack's.", "check_against_measurements": "This method missed its check: for six elements, differences between mean shifts were 0.32 V off, where 0.25 was allowed and predicting no change gives 0.44. That supports a large change's direction, and not its size. The other quantities are unchecked. Measured with Sr alone, in other stacks: the most negative of five caps of unknown dose (Kirsch et al., Applied Physics Letters, 2008), whose shifts were 0.25 to 0.6 V in size (Sivasubramani et al., VLSI Symposium 2007). No measured shift was compared for V.", "limits": "There is no silicon channel, gate metal or fixed charge, and the layer was put at the interface by hand. The potentials have no explicit long-range electrostatics. PET-MAD's energies favour large dipoles more than r²SCAN's do, so it probably exaggerates differences between layers. The slab's free faces can set its gap. The melt's height is fixed by an assumed volume for each oxide, which the added thickness mostly repeats.", "note": "This is one small glass. Its step scatters from glass to glass by 0.6 to 1.2 V, depending on the layer, so only the mean of many is a prediction. A state's shares are as the DFT code divides it among the atoms, and another division would give other shares.", "zero_of_the_shifts": "The blank only adds HfO₂ to HfO₂, which should shift nothing, yet its vacuum step lies 0.26 ± 0.05 V from that of the stack with no layer, for an unknown cause. So the zero of these shifts is unsure by about that much, and those from the blank were mostly more negative than the measured ones.", "threshold_shift_of_all_cells_V": {"mean": -0.648, "standard_error": 0.08, "cells": 126, "mean_from_the_stack_with_no_layer": -0.387}, "r2SCAN": {"vacuum_step_hafnia_less_silica_eV": -1.057, "slab_gap_eV": 2.291, "highest_filled_state_shares": {"O": 0.94, "Si": 0.04, "Hf": 0.0, "Sr": 0.02, "V": 0.01}, "lowest_empty_state_shares": {"O": 0.23, "Si": 0.0, "Hf": 0.03, "Sr": 0.0, "V": 0.74}, "threshold_shift_V": -0.57, "largest_force_left_eV_per_angstrom": 0.254, "dopants": {"Sr": {"effective_coordination_number": 6.02, "oxygen_bond_angstrom": 2.566, "share_of_its_oxygens_on_Si": 0.18, "share_of_its_oxygens_on_Hf": 0.68}, "V": {"effective_coordination_number": 3.87, "oxygen_bond_angstrom": 1.716, "share_of_its_oxygens_on_Si": 0.13, "share_of_its_oxygens_on_Hf": 0.53}}, "Si_O_Si_bridges": 45, "oxygens_on_one_Si": 6, "O_O_bonds": 0}, "structure_from_the_learned_potentials": {"cell_angstrom": [10.5, 10.5, 30.0], "elements": "O O O Si O Si Si Si O O O O O O Si O Si Si O O O O O O Si O Si O O Si Si Si O Si O O O Si Si O O O O O O O O Si O O O Si O Si O O O O O O Si O Si O Si O Si O Si O Si O O O O O O O Hf O O O O O O Hf Hf Hf O Hf O Hf O O Hf O O O O O O O O O O Hf O O Hf O O O O Hf O Hf Hf O O O O Hf O Hf O O Hf O O O Hf Hf O O Hf Hf Hf Hf O Hf Hf O O Hf O Sr O V V O O O O V O O Sr O V O O Sr O O O Sr", "tags": "1010001111111110011110001100010101011111001110111010111000000010011100001121121121221222111112221212112112221122111122222121122111112122222122211111111111111111111111", "positions_angstrom": [[6.181, 7.586, 11.52], [4.009, 0.845, 5.968], [1.417, 2.657, 12.482], [4.506, 9.771, 6.083], [3.148, 3.468, 6.436], [2.521, 4.906, 7.032], [3.227, 5.168, 9.983], [9.099, 2.97, 9.458], [4.856, 9.698, 12.462], [9.447, 3.42, 13.082], [3.7, 9.811, 14.974], [10.094, 9.86, 12.432], [2.222, 6.219, 10.586], [9.014, 7.58, 12.678], [7.931, 3.954, 13.635], [4.399, 2.02, 8.328], [7.486, 9.611, 6.275], [3.953, 2.401, 9.892], [7.878, 5.565, 13.791], [1.228, 3.726, 16.483], [7.45, 9.724, 12.246], [7.993, 0.663, 6.133], [10.472, 0.589, 6.518], [8.596, 8.468, 5.86], [6.088, 9.208, 11.541], [6.775, 3.638, 12.552], [9.773, 7.464, 6.416], [3.448, 8.718, 5.372], [9.188, 4.302, 8.546], [2.504, 1.437, 12.241], [3.411, 1.947, 7.031], [8.792, 6.868, 14.152], [0.634, 7.739, 5.527], [0.171, 3.638, 11.993], [2.069, 1.305, 7.689], [3.802, 1.687, 13.237], [1.388, 7.792, 12.7], [8.852, 8.991, 11.883], [1.023, 6.734, 11.507], [7.804, 2.829, 10.355], [2.666, 6.396, 6.324], [0.243, 10.16, 8.914], [8.785, 8.948, 10.231], [2.882, 3.609, 10.205], [3.169, 1.251, 10.748], [9.349, 5.873, 6.344], [5.833, 9.788, 10.049], [0.948, 9.31, 13.187], [0.346, 7.717, 10.42], [8.902, 1.745, 8.412], [5.304, 2.94, 10.56], [9.834, 4.478, 7.057], [6.937, 5.253, 10.366], [6.64, 3.731, 10.958], [10.336, 3.051, 10.511], [1.863, 9.152, 7.212], [10.144, 7.732, 7.993], [6.03, 9.548, 5.502], [9.42, 3.087, 6.252], [0.948, 4.583, 7.206], [9.185, 1.55, 6.812], [3.348, 5.159, 8.389], [5.882, 6.498, 10.36], [7.209, 9.273, 7.838], [2.166, 7.961, 6.098], [1.685, 1.069, 16.224], [10.136, 8.669, 9.338], [7.706, 3.308, 15.062], [1.078, 0.036, 7.574], [4.611, 9.432, 7.681], [5.838, 8.989, 8.636], [5.655, 7.423, 9.024], [0.259, 1.035, 20.934], [8.31, 4.373, 20.682], [1.671, 4.327, 24.576], [9.684, 0.358, 16.983], [4.846, 0.575, 17.11], [4.11, 0.818, 24.625], [9.81, 0.83, 19.108], [8.315, 8.006, 20.817], [1.706, 2.581, 22.619], [7.975, 7.73, 15.226], [1.67, 0.827, 24.572], [6.923, 7.822, 24.576], [0.588, 9.715, 18.912], [5.548, 4.321, 23.102], [0.299, 4.324, 23.1], [8.216, 6.07, 24.2], [0.469, 4.198, 20.938], [6.988, 2.848, 20.521], [5.176, 9.697, 19.267], [1.778, 5.782, 20.454], [4.459, 4.973, 17.321], [4.113, 4.32, 24.626], [5.547, 0.82, 23.103], [9.36, 0.823, 24.628], [9.001, 6.252, 19.202], [1.708, 9.572, 22.618], [5.582, 2.93, 19.075], [9.363, 4.322, 24.626], [6.063, 0.543, 14.502], [0.695, 7.597, 20.78], [9.679, 2.575, 22.81], [3.165, 0.961, 20.418], [8.34, 9.812, 19.154], [8.214, 9.57, 24.201], [9.684, 9.575, 22.812], [4.431, 2.57, 22.812], [6.763, 9.424, 20.484], [6.326, 5.951, 18.885], [6.958, 6.073, 22.617], [9.682, 6.073, 22.807], [3.023, 4.094, 20.42], [4.621, 4.97, 19.338], [5.792, 7.752, 21.034], [9.698, 4.243, 19.14], [8.213, 2.572, 24.203], [4.432, 9.569, 22.81], [6.959, 9.567, 22.619], [6.922, 4.324, 24.573], [1.672, 7.821, 24.57], [4.646, 1.152, 19.11], [1.709, 6.069, 22.614], [0.443, 5.851, 16.616], [2.346, 5.985, 15.803], [4.433, 6.07, 22.81], [0.297, 0.826, 23.102], [6.11, 0.937, 20.857], [3.044, 2.385, 18.298], [5.78, 4.501, 21.026], [9.799, 8.082, 19.405], [1.791, 2.441, 20.411], [9.364, 7.82, 24.622], [8.405, 2.335, 19.169], [0.3, 7.821, 23.098], [5.551, 7.819, 23.103], [2.964, 6.069, 24.198], [2.962, 2.572, 24.201], [4.112, 7.819, 24.626], [7.36, 6.21, 20.548], [2.964, 9.569, 24.2], [6.956, 2.57, 22.62], [6.92, 0.821, 24.573], [0.799, 9.604, 16.763], [3.443, 6.572, 19.753], [2.855, 9.026, 20.288], [0.46, 2.526, 18.82], [2.396, 2.53, 16.7], [4.202, 9.538, 16.667], [2.738, 9.126, 17.473], [5.394, 8.415, 16.654], [10.464, 7.775, 17.316], [4.572, 5.645, 10.694], [4.629, 0.248, 13.832], [0.722, 9.299, 14.782], [0.92, 5.464, 18.671], [6.949, 5.568, 16.407], [10.132, 6.262, 14.845], [3.745, 4.979, 15.767], [4.911, 5.53, 14.795], [9.367, 4.591, 17.149], [9.803, 2.476, 15.695], [3.562, 3.164, 15.563], [0.395, 5.276, 11.982], [1.984, 10.474, 12.702], [7.459, 9.761, 16.239]]}, "structure_after_r2SCAN": {"cell_angstrom": [10.5, 10.5, 30.0], "elements": "O O O Si O Si Si Si O O O O O O Si O Si Si O O O O O O Si O Si O O Si Si Si O Si O O O Si Si O O O O O O O O Si O O O Si O Si O O O O O O Si O Si O Si O Si O Si O Si O O O O O O O Hf O O O O O O Hf Hf Hf O Hf O Hf O O Hf O O O O O O O O O O Hf O O Hf O O O O Hf O Hf Hf O O O O Hf O Hf O O Hf O O O Hf Hf O O Hf Hf Hf Hf O Hf Hf O O Hf O Sr O V V O O O O V O O Sr O V O O Sr O O O Sr", "tags": "1010001111111110011110001100010101011111001110111010111000000010011100001121121121221222111112221212112112221122111122222121122111112122222122211111111111111111111111", "positions_angstrom": [[6.181, 7.564, 11.52], [4.009, 0.845, 5.968], [1.433, 2.661, 12.456], [4.506, 9.771, 6.083], [3.148, 3.468, 6.436], [2.521, 4.906, 7.032], [3.264, 5.179, 9.983], [9.124, 2.967, 9.457], [4.836, 9.64, 12.498], [9.476, 3.5, 13.001], [4.105, 9.993, 15.191], [10.055, 9.772, 12.495], [2.3, 6.281, 10.56], [8.981, 7.456, 12.479], [7.965, 3.959, 13.641], [4.399, 2.02, 8.328], [7.486, 9.611, 6.275], [4.0, 2.421, 9.894], [7.981, 5.563, 13.976], [1.486, 4.178, 16.287], [7.452, 9.682, 12.224], [7.993, 0.663, 6.133], [10.472, 0.589, 6.518], [8.596, 8.468, 5.86], [6.061, 9.184, 11.558], [6.788, 3.796, 12.543], [9.773, 7.464, 6.416], [3.448, 8.718, 5.372], [9.188, 4.302, 8.546], [2.522, 1.441, 12.212], [3.411, 1.947, 7.031], [8.876, 6.934, 14.036], [0.634, 7.739, 5.527], [0.216, 3.651, 11.933], [2.069, 1.305, 7.689], [3.755, 1.676, 13.263], [1.426, 7.798, 12.673], [8.84, 8.942, 11.833], [1.074, 6.754, 11.468], [7.87, 2.853, 10.412], [2.666, 6.396, 6.324], [0.243, 10.16, 8.914], [8.794, 8.951, 10.19], [2.925, 3.624, 10.222], [3.228, 1.269, 10.737], [9.349, 5.873, 6.344], [5.826, 9.771, 10.059], [0.997, 9.318, 13.143], [0.391, 7.739, 10.39], [8.902, 1.745, 8.412], [5.369, 2.951, 10.53], [9.834, 4.478, 7.057], [6.984, 5.271, 10.298], [6.683, 3.774, 10.946], [10.401, 3.038, 10.456], [1.863, 9.152, 7.212], [10.144, 7.732, 7.993], [6.03, 9.548, 5.502], [9.42, 3.087, 6.252], [0.948, 4.583, 7.206], [9.185, 1.55, 6.812], [3.348, 5.159, 8.389], [5.911, 6.494, 10.345], [7.209, 9.273, 7.838], [2.166, 7.961, 6.098], [1.861, 1.508, 15.779], [10.149, 8.673, 9.324], [7.806, 3.155, 14.989], [1.078, 0.036, 7.574], [4.611, 9.432, 7.681], [5.838, 8.989, 8.636], [5.655, 7.423, 9.024], [0.375, 1.429, 20.765], [8.413, 4.805, 20.49], [1.769, 4.751, 24.388], [9.973, 0.739, 16.822], [5.513, 0.85, 16.928], [4.208, 1.242, 24.437], [9.968, 1.234, 18.893], [8.415, 8.437, 20.619], [1.804, 3.004, 22.431], [8.13, 7.957, 15.016], [1.768, 1.251, 24.384], [7.021, 8.246, 24.388], [0.752, 10.112, 18.773], [5.646, 4.745, 22.914], [0.397, 4.748, 22.912], [8.314, 6.494, 24.012], [0.573, 4.633, 20.772], [7.115, 3.268, 20.334], [5.216, 10.071, 18.987], [1.895, 6.213, 20.269], [4.544, 5.369, 17.11], [4.211, 4.744, 24.438], [5.645, 1.243, 22.915], [9.458, 1.247, 24.44], [9.08, 6.676, 18.988], [1.806, 9.996, 22.43], [5.757, 3.387, 18.858], [9.461, 4.746, 24.438], [6.224, 0.773, 14.179], [0.78, 8.004, 20.596], [9.777, 2.999, 22.622], [3.283, 1.486, 20.037], [8.487, 10.25, 18.982], [8.312, 9.994, 24.013], [9.782, 9.999, 22.624], [4.529, 2.994, 22.624], [6.879, 9.831, 20.28], [6.401, 6.41, 18.734], [7.056, 6.497, 22.429], [9.78, 6.496, 22.619], [3.102, 4.478, 20.093], [4.716, 5.404, 19.128], [5.896, 8.196, 20.839], [9.819, 4.662, 18.962], [8.311, 2.996, 24.015], [4.53, 9.993, 22.622], [7.057, 9.99, 22.431], [7.02, 4.748, 24.385], [1.77, 8.245, 24.382], [4.826, 1.63, 18.792], [1.806, 6.493, 22.426], [0.611, 6.275, 16.458], [2.487, 6.574, 15.68], [4.531, 6.494, 22.622], [0.394, 1.25, 22.914], [6.212, 1.335, 20.609], [3.449, 2.685, 17.654], [5.868, 4.91, 20.837], [9.917, 8.503, 19.197], [1.853, 2.866, 20.299], [9.462, 8.244, 24.434], [8.579, 2.749, 19.031], [0.397, 8.245, 22.91], [5.649, 8.243, 22.915], [3.061, 6.493, 24.01], [3.06, 2.996, 24.013], [4.21, 8.243, 24.438], [7.469, 6.635, 20.367], [3.062, 9.992, 24.012], [7.054, 2.994, 22.432], [7.017, 1.245, 24.385], [1.132, 10.013, 16.636], [3.556, 7.004, 19.586], [2.904, 9.522, 20.1], [0.655, 2.939, 18.644], [2.66, 2.963, 16.182], [4.741, 9.799, 16.974], [3.037, 9.674, 17.477], [5.866, 8.619, 16.736], [10.677, 8.197, 17.164], [4.624, 5.61, 10.692], [4.729, 0.301, 13.818], [0.928, 9.436, 14.744], [1.017, 5.902, 18.514], [6.986, 6.151, 16.356], [10.296, 6.484, 14.667], [3.866, 5.549, 15.532], [5.044, 6.235, 14.673], [9.532, 4.972, 16.983], [10.032, 2.881, 15.629], [3.702, 3.804, 15.027], [0.474, 5.279, 11.905], [1.97, 10.463, 12.542], [7.772, 10.188, 15.793]]}, "run_times": ["melt and quench of 2 cells with the learned potential PET-MAD, 64 runs (166 atoms): 2,007 to 5,670 s each on 4 vCPUs (AMD EPYC, Intel Xeon).", "r²SCAN relaxation, 128 runs (166 atoms): 115 to 1,144 s each on 16 vCPUs (AMD EPYC, Intel Xeon).", "HSE06 single point, 4 runs (166 atoms): 723 to 1,045 s each on 16 vCPUs (AMD EPYC, Intel Xeon)."]}